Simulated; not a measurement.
{"subject": "Diffusion of one Co adatom on Ru(0001) with Sn in a quarter of its top layer", "series": ["Adatoms on Ru(0001) with Sn in a quarter of its top layer, in which the adatom changes", "Co adatoms on Ru(0001), with a solute in a quarter of its top layer, in which the solute changes"], "substrate": "The cell has Ru₆₀Sn₄ and one adatom, in 10.76 × 10.76 Å at 60°, and is 21.9 Å high. It was cut from the hcp crystal (a = 2.691 Å in PBEsol, and r²SCAN+rVV10's c/a of 1.577), with close-packed rows along x, and its lowest 32 atoms are held. The added element's arrangement is a chosen model, p(2×2), and wasn't compared with others, such as mixed, clustered or misfitted ones. The clean slab was relaxed in each semilocal method, also from one random shake, which found nothing lower by over 0.02 eV. No other reconstruction was tried, whatever the real face does.", "method": {"PBEsol": "Plane-wave PAW in the DFT code, with a cutoff of 420 eV (the middle of a smooth one), 3 × 3 k-points centred on Γ, Gaussian smearing of 0.15 eV extrapolated to zero, and a dipole correction. Spin is collinear, with a free moment. Each site and saddle is converged to 0.03 eV/Å on DFT's own forces, and each saddle's DFT curvature along its path is negative or nearly zero, unless a doubt says otherwise. Forces had an SCF tolerance of 1e-6 eV an atom, which is looser than the default. Each energy had the default, and the program's search for lower electronic states. In a magnetic slab that search keeps the order of the slab's moments.", "r²SCAN+rVV10": "Converged in the same way at its own lattice constant (+0.2%), with a cutoff of 510 eV. Its points began at PBEsol's, and it had no search of its own for other sites or paths.", "RPBE": "Converged in the same way at its own lattice constant (+1.6%), with a cutoff of 420 eV. Its points began at PBEsol's, and it had no search of its own for other sites or paths.", "search": "The learned potential PET-OMat-S v1.0.0, corrected to this case's 33 PBEsol points, proposed the structures. From 9 unlike places it found 2 sites and traced 1 path between sites, and 5 exchanges with one surface atom, of which DFT followed the lowest if it came within about 0.6 eV of the hops. Every energy here is DFT's, but which sites a saddle joins, and the stability of each point in other directions, rest on that corrected potential. An exchange that DFT didn't follow can still end far below the adatom's lowest site.", "left_out": "The energies have no zero-point or thermal part, and no spin–orbit coupling. The cell is neutral, and the surface has no defects but those named."}, "known_errors": ["No measurement on a strained, capped, alloyed or partly covered metal was compared. Against 87 measured barriers on flat faces, mostly of metals, r²SCAN+rVV10's median error is 26% (0.08 eV), more often too high than too low, which misses our mark of 20%. Between cases that share an adatom or a substrate and differ by over 0.1 eV, it has the right order in 169 of 186 pairs, with a mean error of 47% of the mean difference. The measurements have errors too, and those of different laboratories sometimes differ severalfold. On the 67 that all three have, the median errors are 25% in r²SCAN+rVV10, 26% in PBEsol and 19% in RPBE.", "Against 26 measured adsorption energies of metal atoms, nearly all on metals, r²SCAN+rVV10's median error is 26% (0.53 eV; always guessing the measured median gives 15%), and it binds too strongly in 21. That misses our mark of 10%.", "A harder search from other starts, begun on another potential, was made for 24 random cases of this sort. It changed none of 31 barriers by over 0.03 eV, and 2 more had a value in only one of the searches. Rearranged structures are only met by chance, and it met one over 0.1 eV below the usual search's lowest in 1 of those cases. In one its lowest site was 1.6 eV (20%) higher.", "In 15 random cases on flat metals, two more layers with a finer k-mesh and more vacuum changed barriers by a mean of 0.01 eV (2% of their mean size) and at most 0.03 eV, and adsorption energies by a mean of 0.04 eV (1% or less of their mean size) and at most 0.14 eV. In 1 case the larger cell gave no barrier. In one more the two cells' lowest sites were unlike structures, 2.8 eV apart.", "In 11 random cases on flat metals, a wider cell changed barriers by a mean of 0.01 eV (3% of their mean size) and at most 0.07 eV, and adsorption energies by a mean of 0.04 eV (1% of their mean size) and at most 0.11 eV. In one more the two cells' lowest sites were unlike structures, 1.1 eV apart."], "meanings": "An adsorption energy is from the clean slab and the free atom, and is negative where the atom binds. A barrier for hopping is the highest saddle on the lowest route that was found from the adatom's lowest site to a copy of it, less that site's energy. A structure counts as rearranged, and not as a site, if an atom of the slab has left its place, or if the adatom lies over 2 Å below where it would touch the slab from above (by covalent radii).", "doubts": ["Some of these results are doubtful; see the notes after them."], "energies_eV": {"barrier for hopping, in the easiest direction": {"PBEsol": 0.861, "r²SCAN+rVV10": 0.729, "RPBE": 0.74}, "adsorption energy": {"PBEsol": -4.451, "r²SCAN+rVV10": -3.662, "RPBE": -3.205}}, "agreement_between_methods": ["The barrier for hopping spans 0.132 eV among these 3 methods, or 17% of their mean size.", "The adsorption energy spans 1.246 eV among these 3 methods, or 33% of their mean size.", "They agree on the sign of each energy that more than one of them gives."], "rates_per_second": {"about": "At 25, 100, 250 and 400 °C, for crossing one copy of that saddle from the site that its barrier counts from, by transition-state theory with no tunnelling or recrossing. Every method takes PBEsol's prefactors, which treat the adatom alone, on a held slab, as a quantum harmonic oscillator. The prefactors haven't been checked against measurements, and an error of 0.1 eV in a barrier changes a rate 49-fold at 25 °C and 5.6-fold at 400 °C.", "hopping, in the easiest direction": {"prefactor": "2.9e12, 2.9e12, 2.9e12, 2.9e12 (from vibrations of 3.8, 3.9 and 6.5 THz at the site, and 4.6 and 7.1 THz across the saddle)", "PBEsol": "8.2e-3, 6.9e0, 1.5e4, 1.0e6", "r²SCAN+rVV10": "1.4e0, 4.2e2, 2.8e5, 1.0e7", "RPBE": "9.1e-1, 3.0e2, 2.2e5, 8.4e6", "fastest_over_slowest": "1.7e2, 61, 19, 9.7"}}, "routes_in_PBEsol": {"barrier for hopping, in the easiest direction": "Routes of this height span the whole plane. On the corrected potential one of them has 2 moves, of 3.1 and 3.0 Å, and advances by (-5.4, 0.0) Å."}, "sites_and_saddles_in_PBEsol": {"lowest site": {"place": "an hcp hollow (above an atom of the second layer)", "nearest_neighbours_A": "3 Ru at 2.33", "height_over_the_clean_slab's_outermost_atom_A": 1.13, "most_displaced_atom_of_the_slab": "Ru, by 0.11 Å", "adatom's_Bader_charge_e": 0.08, "adatom's_Hirshfeld_moment_muB": 1.71, "cell's_moment_muB": 2.23, "change_in_the_work_function_eV": -0.26, "atoms_around_the_adatom_A": "Co 0.00 0.00 0.00; Ru 1.40 -0.85 -1.65; Ru -0.03 1.64 -1.65; Ru -1.43 -0.83 -1.65; Sn 2.66 1.54 -1.08; Sn -2.75 1.53 -1.12; Sn -0.05 -3.15 -1.12; Ru -0.02 -0.01 -3.73"}, "saddle of the hop": {"energy_over_the_lowest_site_eV": 0.861, "place": "0.5 Å from a bridge", "nearest_neighbours_A": "1 Ru at 2.18, 1 Sn at 2.48", "height_over_the_clean_slab's_outermost_atom_A": 1.37, "most_displaced_atom_of_the_slab": "Sn, by 0.24 Å", "adatom's_Bader_charge_e": 0.07, "adatom's_Hirshfeld_moment_muB": 1.59, "cell's_moment_muB": 1.55, "change_in_the_work_function_eV": -0.32, "adatom's_rough_share_of_the_motion_along_the_path": 0.96, "atoms_around_the_adatom_A": "Co 0.00 0.00 0.00; Ru 0.49 0.76 -1.98; Sn -0.97 -1.79 -1.41; Ru -2.11 0.69 -1.85; Ru 1.75 -1.54 -1.90; Sn 1.79 3.00 -1.30; Ru -0.90 3.12 -1.95; Ru 3.25 0.74 -1.90; Ru 0.46 -0.82 -4.02"}, "other site 1": {"energy_over_the_lowest_site_eV": 0.199, "place": "an fcc hollow (above no atom of the second layer)", "nearest_neighbours_A": "2 Ru at 2.34, 1 Ru at 2.44", "height_over_the_clean_slab's_outermost_atom_A": 1.22, "most_displaced_atom_of_the_slab": "Ru, by 0.16 Å", "adatom's_Bader_charge_e": 0.09, "adatom's_Hirshfeld_moment_muB": 1.89, "cell's_moment_muB": 2.77, "change_in_the_work_function_eV": -0.27, "atoms_around_the_adatom_A": "Co 0.00 0.00 0.00; Ru 1.48 0.63 -1.70; Ru -1.48 0.63 -1.70; Ru 0.00 -1.70 -1.74; Sn 0.00 2.89 -1.17; Sn 2.69 -1.79 -1.21; Sn -2.69 -1.79 -1.21; Ru 0.00 1.43 -3.84; Ru 1.36 -0.90 -3.85; Ru -1.36 -0.90 -3.85"}}, "clean_surface": {"work_function_eV": {"PBEsol": 4.64, "r²SCAN+rVV10": 4.7, "RPBE": 4.37}, "top_layer's_d_band_centre_from_the_Fermi_level_eV": {"PBEsol": {"Ru": -1.47}}, "largest_Hirshfeld_moment_of_an_atom_muB": {"PBEsol": 0.0, "r²SCAN+rVV10": 0.63, "RPBE": 0.0}}, "free_atom": {"moment_muB": {"PBEsol": 3.0, "r²SCAN+rVV10": 3.0, "RPBE": 3.0}}, "notes_on_the_results": {"doubts": ["The clean slab is magnetic in r²SCAN+rVV10 (up to 0.63 μB on an atom), but not in PBEsol and RPBE. That magnetism may be an error of the functional, which its values then carry."]}, "run_times": ["r²SCAN+rVV10 relaxation of a bulk metal in the DFT code (2 atoms): 12 s on 8 vCPUs (AMD EPYC).", "r²SCAN+rVV10 relaxation of a clean slab (64 atoms): 937 s on 16 vCPUs (AMD EPYC).", "PBEsol relaxation of a bulk metal in the DFT code (2 atoms): 8 s on 8 vCPUs (AMD EPYC).", "PBEsol relaxation of a clean slab, 2 runs (64 atoms): 33 to 207 s each on 16 vCPUs (AMD EPYC).", "search for sites and paths on the learned potential PET-OMat-S v1.0.0 (65 atoms): 138 s on 8 vCPUs (AMD EPYC).", "PBEsol single points that steer the search in the DFT code, 9 runs (65 atoms): 98 to 318 s each on 16 vCPUs (AMD EPYC, AMD EPYC 9755, Intel Xeon, Intel Xeon 6975P-C, Intel Xeon Platinum 8488C).", "search for sites and paths on the learned potential PET-OMat-S v1.0.0, corrected to the DFT points so far, 4 runs (65 atoms): 187 to 372 s each on 8 vCPUs (AMD EPYC).", "PBEsol points that settle a minimum, and its search for lower states, in the DFT code, 3 runs (65 atoms): 337 to 735 s each on 16 vCPUs (Intel Xeon).", "PBEsol points that settle a saddle, and its search for lower states, in the DFT code, 2 runs (65 atoms): 521 to 599 s each on 16 vCPUs (Intel Xeon 6975P-C).", "PBEsol single point of a clean slab, with the search for lower states, in the DFT code (64 atoms): 202 s on 16 vCPUs (AMD EPYC).", "PBEsol states of a free atom in the DFT code (1 atoms): 26 s on 8 vCPUs (AMD EPYC).", "PBEsol single points for the adatom's vibrations in the DFT code, 2 runs (65 atoms): 313 to 336 s each on 16 vCPUs (AMD EPYC).", "r²SCAN+rVV10 single point of a clean slab, with the search for lower states, in the DFT code (64 atoms): 390 s on 16 vCPUs (AMD EPYC).", "r²SCAN+rVV10 states of a free atom in the DFT code (1 atoms): 152 s on 8 vCPUs (AMD EPYC).", "r²SCAN+rVV10 points that settle a minimum, and its search for lower states, in the DFT code, 2 runs (65 atoms): 1,125 to 1,305 s each on 16 vCPUs (AMD EPYC, Intel Xeon).", "r²SCAN+rVV10 points that settle a saddle, and its search for lower states, in the DFT code (65 atoms): 2,052 s on 16 vCPUs (Intel Xeon).", "RPBE relaxation of a bulk metal in the DFT code (2 atoms): 8 s on 8 vCPUs (AMD EPYC).", "RPBE relaxation of a clean slab, 2 runs (64 atoms): 60 to 237 s each on 16 vCPUs (AMD EPYC).", "RPBE single point of a clean slab, with the search for lower states, in the DFT code (64 atoms): 210 s on 16 vCPUs (AMD EPYC).", "RPBE states of a free atom in the DFT code (1 atoms): 30 s on 8 vCPUs (AMD EPYC).", "RPBE points that settle a minimum, and its search for lower states, in the DFT code, 2 runs (65 atoms): 337 to 581 s each on 16 vCPUs (AMD EPYC, Intel Xeon).", "RPBE points that settle a saddle, and its search for lower states, in the DFT code (65 atoms): 357 s on 16 vCPUs (AMD EPYC)."]}